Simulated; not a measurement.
{"material": "amorphous HfZnO₃ on 4H-SiC", "family": "amorphous insulators on GaN and silicon carbide", "design": {"channel": "4H-SiC", "host": "Hf", "guest": "Zn", "share": 0.5, "nitrogen": 0}, "what": "one periodic stack of amorphous HfZnO₃ and 4H-SiC(0001), with two interfaces", "formula": "Hf21Zn21C120H24O75Si120", "method": "Quenched from the melt with the learned potential PET-MAD, and partly relaxed in r²SCAN with the channel's inner planes held. The barriers use this stack's line-up, HSE06 edges for the channel, and dielectric-dependent PBE0 edges for the vibrating glass. The channel is two mirrored halves, whose backs are capped with hydrogen and face each other across a gap.", "check_against_measurements": {"summary": "Barriers for holes were compared with 18 photoemission values from three groups, mostly of simple oxides on GaN. A change of insulator within one group's values was 0.63 eV off, against 1.03 eV for predicting no change, but among the metal oxides alone it was hardly better than predicting no change. Barriers for electrons failed the same check (1.6 eV off, no better than no change), and oxynitrides, the interface's own dipole and the other properties are unchecked.", "properties": {"barrier for holes": {"bar": "missed, with an error in a change of 0.63 eV, where 0.5 was allowed and predicting no change gives 1.03", "least_change_taken_as_resolved": "0.65 eV"}}, "failed": {"barrier for electrons": "an error in a change of 1.63 eV, against a bar of 0.50 and 1.60 for predicting no change"}}, "known_limit": "Against 12 measured cases on GaN and SiC, ten of this method's conduction edges were within about 0.8 eV, as often high as low. MgO's was about 3 eV too low, and that of an oxide of Al and Ti 1.5 eV too high. So a change in the barrier for electrons between insulators was no better than predicting none.", "caveats": ["By our own rule, a cell is partly crystallised if its cations' strongest Bragg peak is over half a perfect crystal's. Glassy ones have 0.15 to 0.4 of it, and some lie between.", "The hybrid's gaps of these glasses can miss those of real films by about 2 eV either way. Silica's is 9.9 eV against a measured 8.9 (Afanas'ev and Stesmans, 2000), and MgO's barriers on GaN are 2.3 eV for holes and 0.1 for electrons, against a measured 1.2 and 2.8 (Supardan and colleagues, 2019)."], "against_photoemission": "This very pair wasn't compared. In the check's Al₂Hf₂O₇ on 4H-SiC, the insulator's conduction edge over the channel's valence edge is 0.24 eV below one group's measured value, and the barrier for holes is 1.01 eV above one group's measured value. In the check's HfO₂ on 4H-SiC, the insulator's conduction edge over the channel's valence edge is 0.23 eV above one group's measured value, and the barrier for holes is 0.57 eV above one group's measured value. This design may miss by another amount.", "quench_ps": 13.8, "partly_crystallised": false, "strongest_bragg_peak_of_the_cations": 0.343, "barriers_ev": {"electrons": -0.25, "holes": 2.121}, "r2scan_gap_at_one_k_point_ev": 2.331, "largest_force_left_ev_angstrom": 0.341, "structure_from_learned_potential": {"lattice_angstrom": [[9.228, 5.328, 0.0], [-9.228, 5.328, 0.0], [0.0, 0.0, 45.485]], "sites_fractional": [["Si", 0.9977, 0.5016, 0.6028], ["Si", 0.1666, 0.8336, 0.6037], ["Si", 0.9993, 0.0006, 0.6029], ["Si", 0.1673, 0.3362, 0.6007], ["Si", 0.3339, 0.6674, 0.6022], ["Si", 0.3317, 0.164, 0.6029], ["Si", 0.4996, 0.501, 0.6034], ["Si", 0.6661, 0.8342, 0.6024], ["Si", 0.4995, 0.0004, 0.6024], ["Si", 0.6665, 0.3336, 0.6035], ["Si", 0.8324, 0.6648, 0.6038], ["Si", 0.8323, 0.1683, 0.6025], ["C", 0.1659, 0.6669, 0.5893], ["C", 0.3333, 0.9994, 0.5888], ["C", 0.167, 0.1674, 0.5888], ["C", 0.3343, 0.5015, 0.5883], ["C", 0.5, 0.8348, 0.5885], ["C", 0.4991, 0.3328, 0.5898], ["C", 0.667, 0.6675, 0.5893], ["C", 0.8328, 0.0014, 0.5891], ["C", 0.6657, 0.1668, 0.5889], ["C", 0.8316, 0.4996, 0.5889], ["C", 0.9993, 0.8329, 0.5897], ["C", 0.9987, 0.3345, 0.5886], ["Si", 0.1663, 0.6667, 0.5475], ["Si", 0.3333, 0.9998, 0.5473], ["Si", 0.1668, 0.1666, 0.5472], ["Si", 0.3338, 0.5004, 0.547], ["Si", 0.5, 0.8337, 0.5471], ["Si", 0.4999, 0.3333, 0.5478], ["Si", 0.6669, 0.6668, 0.5476], ["Si", 0.8332, 0.0002, 0.5473], ["Si", 0.6663, 0.1666, 0.5473], ["Si", 0.8329, 0.5, 0.5474], ["Si", 0.9997, 0.833, 0.5478], ["Si", 0.9995, 0.3335, 0.5471], ["C", 0.1667, 0.5, 0.5334], ["C", 0.3333, 0.8333, 0.5334], ["C", 0.1667, 1.0, 0.5334], ["C", 0.3333, 0.3333, 0.5334], ["C", 0.5, 0.6667, 0.5334], ["C", 0.5, 0.1667, 0.5334], ["C", 0.6667, 0.5, 0.5334], ["C", 0.8333, 0.8333, 0.5334], ["C", 0.6667, 1.0, 0.5334], ["C", 0.8333, 0.3333, 0.5334], ["C", 0.0, 0.6667, 0.5334], ["C", 0.0, 0.1667, 0.5334], ["Si", 0.1667, 0.5, 0.4918], ["Si", 0.3333, 0.8333, 0.4918], ["Si", 0.1667, 1.0, 0.4918], ["Si", 0.3333, 0.3333, 0.4918], ["Si", 0.5, 0.6667, 0.4918], ["Si", 0.5, 0.1667, 0.4918], ["Si", 0.6667, 0.5, 0.4918], ["Si", 0.8333, 0.8333, 0.4918], ["Si", 0.6667, 1.0, 0.4918], ["Si", 0.8333, 0.3333, 0.4918], ["Si", 0.0, 0.6667, 0.4918], ["Si", 0.0, 0.1667, 0.4918], ["C", 0.1667, 0.6667, 0.4779], ["C", 0.3333, 0.0, 0.4779], ["C", 0.1667, 0.1667, 0.4779], ["C", 0.3333, 0.5, 0.4779], ["C", 0.5, 0.8333, 0.4779], ["C", 0.5, 0.3333, 0.4779], ["C", 0.6667, 0.6667, 0.4779], ["C", 0.8333, 0.0, 0.4779], ["C", 0.6667, 0.1667, 0.4779], ["C", 0.8333, 0.5, 0.4779], ["C", 0.0, 0.8333, 0.4779], ["C", 0.0, 0.3333, 0.4779], ["Si", 0.1667, 0.6667, 0.4364], ["Si", 0.3333, 0.0, 0.4364], ["Si", 0.1667, 0.1667, 0.4364], ["Si", 0.3333, 0.5, 0.4364], ["Si", 0.5, 0.8333, 0.4364], ["Si", 0.5, 0.3333, 0.4364], ["Si", 0.6667, 0.6667, 0.4364], ["Si", 0.8333, 0.0, 0.4364], ["Si", 0.6667, 0.1667, 0.4364], ["Si", 0.8333, 0.5, 0.4364], ["Si", 0.0, 0.8333, 0.4364], ["Si", 0.0, 0.3333, 0.4364], ["C", 1.0, 0.5, 0.4227], ["C", 0.1667, 0.8333, 0.4227], ["C", 0.0, 0.0, 0.4227], ["C", 0.1667, 0.3333, 0.4227], ["C", 0.3333, 0.6667, 0.4227], ["C", 0.3333, 0.1667, 0.4227], ["C", 0.5, 0.5, 0.4227], ["C", 0.6667, 0.8333, 0.4227], ["C", 0.5, 1.0, 0.4227], ["C", 0.6667, 0.3333, 0.4227], ["C", 0.8333, 0.6667, 0.4227], ["C", 0.8333, 0.1667, 0.4227], ["Si", 1.0, 0.5, 0.3811], ["Si", 0.1667, 0.8333, 0.3811], ["Si", 0.0, 0.0, 0.3811], ["Si", 0.1667, 0.3333, 0.3811], ["Si", 0.3333, 0.6667, 0.3811], ["Si", 0.3333, 0.1667, 0.3811], ["Si", 0.5, 0.5, 0.3811], ["Si", 0.6667, 0.8333, 0.3811], ["Si", 0.5, 1.0, 0.3811], ["Si", 0.6667, 0.3333, 0.3811], ["Si", 0.8333, 0.6667, 0.3811], ["Si", 0.8333, 0.1667, 0.3811], ["C", 0.1667, 0.6667, 0.3672], ["C", 0.3333, 0.0, 0.3672], ["C", 0.1667, 0.1667, 0.3672], ["C", 0.3333, 0.5, 0.3672], ["C", 0.5, 0.8333, 0.3672], ["C", 0.5, 0.3333, 0.3672], ["C", 0.6667, 0.6667, 0.3672], ["C", 0.8333, 0.0, 0.3672], ["C", 0.6667, 0.1667, 0.3672], ["C", 0.8333, 0.5, 0.3672], ["C", 0.0, 0.8333, 0.3672], ["C", 0.0, 0.3333, 0.3672], ["H", 0.1667, 0.6667, 0.3437], ["H", 0.3333, 0.0, 0.3437], ["H", 0.1667, 0.1667, 0.3437], ["H", 0.3333, 0.5, 0.3437], ["H", 0.5, 0.8333, 0.3437], ["H", 0.5, 0.3333, 0.3437], ["H", 0.6667, 0.6667, 0.3437], ["H", 0.8333, 0.0, 0.3437], ["H", 0.6667, 0.1667, 0.3437], ["H", 0.8333, 0.5, 0.3437], ["H", 0.0, 0.8333, 0.3437], ["H", 0.0, 0.3333, 0.3437], ["Si", 0.002, 0.5051, 0.9982], ["Si", 0.1687, 0.836, 0.9995], ["Si", 0.0037, 0.0065, 0.0], ["Si", 0.1689, 0.3377, 0.0005], ["Si", 0.3342, 0.6685, 0.9995], ["Si", 0.3328, 0.1666, 0.9999], ["Si", 0.5012, 0.504, 0.9998], ["Si", 0.6696, 0.8345, 0.0008], ["Si", 0.4999, 0.0047, 0.999], ["Si", 0.6704, 0.3364, 0.0001], ["Si", 0.8344, 0.6694, 0.0001], ["Si", 0.833, 0.1696, 0.0008], ["C", 0.1684, 0.6694, 0.0133], ["C", 0.3345, 0.0021, 0.0139], ["C", 0.1691, 0.1702, 0.0142], ["C", 0.3353, 0.5034, 0.0139], ["C", 0.5022, 0.8373, 0.0125], ["C", 0.5007, 0.3351, 0.0126], ["C", 0.6678, 0.6685, 0.0144], ["C", 0.835, 0.0027, 0.0139], ["C", 0.6662, 0.1681, 0.014], ["C", 0.8352, 0.5035, 0.0137], ["C", 0.0015, 0.837, 0.0129], ["C", 0.0007, 0.3367, 0.0131], ["Si", 0.1667, 0.6669, 0.0549], ["Si", 0.3336, 0.0003, 0.0553], ["Si", 0.1671, 0.1671, 0.0555], ["Si", 0.3336, 0.5007, 0.0553], ["Si", 0.5002, 0.8342, 0.0549], ["Si", 0.5, 0.3336, 0.0549], ["Si", 0.6668, 0.6668, 0.0556], ["Si", 0.8337, 0.0004, 0.0554], ["Si", 0.6663, 0.1667, 0.0554], ["Si", 0.8339, 0.5007, 0.0551], ["Si", 0.0003, 0.8339, 0.0549], ["Si", 0.0001, 0.3342, 0.055], ["C", 0.1667, 0.5, 0.0691], ["C", 0.3333, 0.8333, 0.0691], ["C", 0.1667, 1.0, 0.0691], ["C", 0.3333, 0.3333, 0.0691], ["C", 0.5, 0.6667, 0.0691], ["C", 0.5, 0.1667, 0.0691], ["C", 0.6667, 0.5, 0.0691], ["C", 0.8333, 0.8333, 0.0691], ["C", 0.6667, 1.0, 0.0691], ["C", 0.8333, 0.3333, 0.0691], ["C", 0.0, 0.6667, 0.0691], ["C", 0.0, 0.1667, 0.0691], ["Si", 0.1667, 0.5, 0.1107], ["Si", 0.3333, 0.8333, 0.1107], ["Si", 0.1667, 1.0, 0.1107], ["Si", 0.3333, 0.3333, 0.1107], ["Si", 0.5, 0.6667, 0.1107], ["Si", 0.5, 0.1667, 0.1107], ["Si", 0.6667, 0.5, 0.1107], ["Si", 0.8333, 0.8333, 0.1107], ["Si", 0.6667, 1.0, 0.1107], ["Si", 0.8333, 0.3333, 0.1107], ["Si", 0.0, 0.6667, 0.1107], ["Si", 0.0, 0.1667, 0.1107], ["C", 0.1667, 0.6667, 0.1246], ["C", 0.3333, 0.0, 0.1246], ["C", 0.1667, 0.1667, 0.1246], ["C", 0.3333, 0.5, 0.1246], ["C", 0.5, 0.8333, 0.1246], ["C", 0.5, 0.3333, 0.1246], ["C", 0.6667, 0.6667, 0.1246], ["C", 0.8333, 0.0, 0.1246], ["C", 0.6667, 0.1667, 0.1246], ["C", 0.8333, 0.5, 0.1246], ["C", 0.0, 0.8333, 0.1246], ["C", 0.0, 0.3333, 0.1246], ["Si", 0.1667, 0.6667, 0.1661], ["Si", 0.3333, 0.0, 0.1661], ["Si", 0.1667, 0.1667, 0.1661], ["Si", 0.3333, 0.5, 0.1661], ["Si", 0.5, 0.8333, 0.1661], ["Si", 0.5, 0.3333, 0.1661], ["Si", 0.6667, 0.6667, 0.1661], ["Si", 0.8333, 0.0, 0.1661], ["Si", 0.6667, 0.1667, 0.1661], ["Si", 0.8333, 0.5, 0.1661], ["Si", 0.0, 0.8333, 0.1661], ["Si", 0.0, 0.3333, 0.1661], ["C", 1.0, 0.5, 0.1798], ["C", 0.1667, 0.8333, 0.1798], ["C", 0.0, 0.0, 0.1798], ["C", 0.1667, 0.3333, 0.1798], ["C", 0.3333, 0.6667, 0.1798], ["C", 0.3333, 0.1667, 0.1798], ["C", 0.5, 0.5, 0.1798], ["C", 0.6667, 0.8333, 0.1798], ["C", 0.5, 1.0, 0.1798], ["C", 0.6667, 0.3333, 0.1798], ["C", 0.8333, 0.6667, 0.1798], ["C", 0.8333, 0.1667, 0.1798], ["Si", 1.0, 0.5, 0.2214], ["Si", 0.1667, 0.8333, 0.2214], ["Si", 0.0, 0.0, 0.2214], ["Si", 0.1667, 0.3333, 0.2214], ["Si", 0.3333, 0.6667, 0.2214], ["Si", 0.3333, 0.1667, 0.2214], ["Si", 0.5, 0.5, 0.2214], ["Si", 0.6667, 0.8333, 0.2214], ["Si", 0.5, 1.0, 0.2214], ["Si", 0.6667, 0.3333, 0.2214], ["Si", 0.8333, 0.6667, 0.2214], ["Si", 0.8333, 0.1667, 0.2214], ["C", 0.1667, 0.6667, 0.2353], ["C", 0.3333, 0.0, 0.2353], ["C", 0.1667, 0.1667, 0.2353], ["C", 0.3333, 0.5, 0.2353], ["C", 0.5, 0.8333, 0.2353], ["C", 0.5, 0.3333, 0.2353], ["C", 0.6667, 0.6667, 0.2353], ["C", 0.8333, 0.0, 0.2353], ["C", 0.6667, 0.1667, 0.2353], ["C", 0.8333, 0.5, 0.2353], ["C", 0.0, 0.8333, 0.2353], ["C", 0.0, 0.3333, 0.2353], ["H", 0.1667, 0.6667, 0.2588], ["H", 0.3333, 0.0, 0.2588], ["H", 0.1667, 0.1667, 0.2588], ["H", 0.3333, 0.5, 0.2588], ["H", 0.5, 0.8333, 0.2588], ["H", 0.5, 0.3333, 0.2588], ["H", 0.6667, 0.6667, 0.2588], ["H", 0.8333, 0.0, 0.2588], ["H", 0.6667, 0.1667, 0.2588], ["H", 0.8333, 0.5, 0.2588], ["H", 0.0, 0.8333, 0.2588], ["H", 0.0, 0.3333, 0.2588], ["Zn", 0.7691, 0.5114, 0.7385], ["O", 0.8367, 0.8961, 0.8018], ["O", 0.3187, 0.154, 0.9632], ["O", 0.4988, 0.5059, 0.6391], ["Hf", 0.431, 0.3513, 0.7733], ["Zn", 0.2044, 0.76, 0.7999], ["O", 0.7659, 0.2615, 0.8159], ["O", 0.4954, 0.0192, 0.9624], ["Zn", 0.7267, 0.9796, 0.7302], ["O", 0.3177, 0.1455, 0.6391], ["O", 0.033, 0.4084, 0.8461], ["O", 0.9698, 0.6524, 0.7071], ["O", 0.0071, 0.1789, 0.6851], ["O", 0.144, 0.9688, 0.6993], ["Hf", 0.0121, 0.9913, 0.8794], ["O", 0.9893, 0.1481, 0.8572], ["O", 0.1667, 0.3441, 0.6372], ["O", 0.8409, 0.3403, 0.6901], ["O", 0.0009, 0.0114, 0.6386], ["Hf", 0.6697, 0.1812, 0.9336], ["O", 0.8372, 0.3321, 0.908], ["O", 0.5283, 0.6912, 0.9071], ["O", 0.3099, 0.3494, 0.8097], ["O", 0.1113, 0.8653, 0.7817], ["O", 0.82, 0.8487, 0.9084], ["O", 0.4855, 0.1477, 0.6888], ["O", 0.6669, 0.9983, 0.687], ["Hf", 0.6627, 0.1768, 0.6687], ["O", 0.6684, 0.5165, 0.6986], ["Hf", 0.6532, 0.7552, 0.8666], ["Zn", 0.4975, 0.8633, 0.8247], ["O", 0.9619, 0.6363, 0.8194], ["O", 0.4993, 0.6633, 0.688], ["O", 0.5121, 0.52, 0.9639], ["Zn", 0.1635, 0.2548, 0.7162], ["O", 0.1288, 0.985, 0.8434], ["O", 0.8309, 0.1771, 0.6392], ["Hf", 0.3124, 0.9748, 0.9328], ["O", 0.1589, 0.5707, 0.7885], ["O", 0.4945, 0.1644, 0.9129], ["O", 0.5533, 0.7135, 0.824], ["O", 0.8251, 0.6664, 0.9637], ["O", 0.9244, 0.0006, 0.7383], ["Zn", 0.9008, 0.3263, 0.7323], ["Hf", 0.958, 0.455, 0.8077], ["Hf", 0.2902, 0.987, 0.6708], ["O", 0.6938, 0.5021, 0.9158], ["O", 0.1735, 0.5064, 0.6888], ["Hf", 0.4901, 0.8198, 0.6674], ["O", 0.4258, 0.5153, 0.7526], ["O", 0.2352, 0.1964, 0.7537], ["O", 0.1788, 0.3383, 0.9648], ["O", 0.6853, 0.8313, 0.964], ["O", 0.6802, 0.9533, 0.8539], ["O", 0.3149, 0.819, 0.9103], ["Hf", 0.6567, 0.7207, 0.7833], ["O", 0.3358, 0.8845, 0.8279], ["Zn", 0.8498, 0.502, 0.9407], ["Zn", 0.4984, 0.3284, 0.7011], ["Zn", 0.3446, 0.4893, 0.6669], ["O", 0.6629, 0.8386, 0.6387], ["Zn", 0.3595, 0.073, 0.8334], ["O", 0.8088, 0.8192, 0.6897], ["O", 0.8247, 0.6523, 0.6396], ["Zn", 0.6675, 0.6533, 0.6629], ["O", 0.984, 0.2251, 0.7985], ["O", 0.5737, 0.3258, 0.747], ["O", 0.3181, 0.3147, 0.6891], ["O", 0.0826, 0.3425, 0.742], ["O", 0.1761, 0.841, 0.6394], ["Zn", 0.8451, 0.5389, 0.6716], ["Hf", 0.9453, 0.8402, 0.7192], ["O", 0.5026, 0.0019, 0.6398], ["Zn", 0.1358, 0.2988, 0.8286], ["Hf", 0.7994, 0.0806, 0.8201], ["Hf", 0.6479, 0.2084, 0.7762], ["O", 0.8164, 0.1561, 0.9644], ["O", 0.7923, 0.697, 0.7516], ["Hf", 0.829, 0.0013, 0.9377], ["O", 0.607, 0.5137, 0.7957], ["O", 0.4357, 0.1524, 0.7902], ["Hf", 0.6644, 0.651, 0.9364], ["O", 0.3323, 0.8365, 0.6893], ["O", 0.0086, 0.1522, 0.912], ["Zn", 0.8466, 0.9913, 0.666], ["O", 0.1806, 0.8493, 0.9639], ["O", 0.991, 0.4969, 0.6389], ["O", 0.4605, 0.2527, 0.8528], ["O", 0.692, 0.0288, 0.9147], ["Zn", 0.2548, 0.0412, 0.7683], ["O", 0.6697, 0.3242, 0.6395], ["O", 0.5771, 0.5386, 0.8668], ["Zn", 0.0282, 0.1548, 0.7645], ["Hf", 0.1958, 0.2079, 0.9369], ["Zn", 0.1662, 0.174, 0.6594], ["Hf", 0.0156, 0.3552, 0.6659], ["Zn", 0.5858, 0.6415, 0.7227], ["O", 0.6824, 0.3321, 0.9643], ["Hf", 0.5156, 0.3495, 0.8915], ["O", 0.7216, 0.1495, 0.7425], ["O", 0.3448, 0.3372, 0.909], ["O", 0.0078, 0.0285, 0.9639], ["Zn", 0.4896, 0.4383, 0.8319], ["Zn", 0.147, 0.6674, 0.6958], ["O", 0.6019, 0.7994, 0.7498], ["Hf", 0.995, 0.3216, 0.8868], ["O", 0.1685, 0.4756, 0.9041], ["O", 0.8605, 0.8125, 0.856], ["O", 0.3386, 0.6673, 0.9638], ["O", 0.6288, 0.0106, 0.7944], ["Hf", 0.3304, 0.6519, 0.9214], ["O", 0.8459, 0.4153, 0.7673], ["O", 0.3476, 0.6741, 0.6379], ["Hf", 0.9782, 0.8319, 0.8173], ["O", 0.1693, 0.0212, 0.9099], ["O", 0.003, 0.5137, 0.9629], ["Zn", 0.2449, 0.5012, 0.7617]]}, "structure_after_r2scan": {"lattice_angstrom": [[9.228, 5.328, 0.0], [-9.228, 5.328, 0.0], [0.0, 0.0, 45.485]], "sites_fractional": [["Si", 0.9973, 0.4983, 0.6021], ["Si", 0.1624, 0.8294, 0.6036], ["Si", 0.9969, 0.9975, 0.6024], ["Si", 0.1657, 0.3335, 0.601], ["Si", 0.3318, 0.665, 0.6019], ["Si", 0.3296, 0.1605, 0.603], ["Si", 0.4981, 0.4984, 0.6037], ["Si", 0.6644, 0.8322, 0.602], ["Si", 0.4972, 0.9973, 0.6022], ["Si", 0.6641, 0.3301, 0.6033], ["Si", 0.8286, 0.6634, 0.6024], ["Si", 0.8303, 0.1656, 0.6022], ["C", 0.1641, 0.6648, 0.5891], ["C", 0.3302, 0.9956, 0.5891], ["C", 0.1655, 0.1653, 0.5889], ["C", 0.3327, 0.4989, 0.5885], ["C", 0.4981, 0.8324, 0.5883], ["C", 0.497, 0.3302, 0.59], ["C", 0.6638, 0.6649, 0.5889], ["C", 0.8314, 0.9994, 0.5888], ["C", 0.6637, 0.1641, 0.5887], ["C", 0.8307, 0.4976, 0.589], ["C", 0.9973, 0.8305, 0.5892], ["C", 0.9976, 0.3319, 0.5886], ["Si", 0.1662, 0.6665, 0.5473], ["Si", 0.3329, 0.9992, 0.5474], ["Si", 0.1668, 0.1664, 0.5472], ["Si", 0.3336, 0.4998, 0.5471], ["Si", 0.4997, 0.8333, 0.547], ["Si", 0.4994, 0.3327, 0.5478], ["Si", 0.6661, 0.6663, 0.5474], ["Si", 0.8329, 0.9999, 0.5472], ["Si", 0.6659, 0.166, 0.5472], ["Si", 0.8327, 0.4994, 0.5473], ["Si", 0.9996, 0.8327, 0.5475], ["Si", 0.9994, 0.3331, 0.547], ["C", 0.1667, 0.5, 0.5334], ["C", 0.3333, 0.8333, 0.5334], ["C", 0.1667, 1.0, 0.5334], ["C", 0.3333, 0.3333, 0.5334], ["C", 0.5, 0.6667, 0.5334], ["C", 0.5, 0.1667, 0.5334], ["C", 0.6667, 0.5, 0.5334], ["C", 0.8333, 0.8333, 0.5334], ["C", 0.6667, 1.0, 0.5334], ["C", 0.8333, 0.3333, 0.5334], ["C", 0.0, 0.6667, 0.5334], ["C", 0.0, 0.1667, 0.5334], ["Si", 0.1667, 0.5, 0.4918], ["Si", 0.3333, 0.8333, 0.4918], ["Si", 0.1667, 1.0, 0.4918], ["Si", 0.3333, 0.3333, 0.4918], ["Si", 0.5, 0.6667, 0.4918], ["Si", 0.5, 0.1667, 0.4918], ["Si", 0.6667, 0.5, 0.4918], ["Si", 0.8333, 0.8333, 0.4918], ["Si", 0.6667, 1.0, 0.4918], ["Si", 0.8333, 0.3333, 0.4918], ["Si", 0.0, 0.6667, 0.4918], ["Si", 0.0, 0.1667, 0.4918], ["C", 0.1667, 0.6667, 0.4779], ["C", 0.3333, 0.0, 0.4779], ["C", 0.1667, 0.1667, 0.4779], ["C", 0.3333, 0.5, 0.4779], ["C", 0.5, 0.8333, 0.4779], ["C", 0.5, 0.3333, 0.4779], ["C", 0.6667, 0.6667, 0.4779], ["C", 0.8333, 0.0, 0.4779], ["C", 0.6667, 0.1667, 0.4779], ["C", 0.8333, 0.5, 0.4779], ["C", 0.0, 0.8333, 0.4779], ["C", 0.0, 0.3333, 0.4779], ["Si", 0.1667, 0.6667, 0.4364], ["Si", 0.3333, 0.0, 0.4364], ["Si", 0.1667, 0.1667, 0.4364], ["Si", 0.3333, 0.5, 0.4364], ["Si", 0.5, 0.8333, 0.4364], ["Si", 0.5, 0.3333, 0.4364], ["Si", 0.6667, 0.6667, 0.4364], ["Si", 0.8333, 0.0, 0.4364], ["Si", 0.6667, 0.1667, 0.4364], ["Si", 0.8333, 0.5, 0.4364], ["Si", 0.0, 0.8333, 0.4364], ["Si", 0.0, 0.3333, 0.4364], ["C", 1.0, 0.5, 0.4227], ["C", 0.1667, 0.8333, 0.4227], ["C", 0.0, 0.0, 0.4227], ["C", 0.1667, 0.3333, 0.4227], ["C", 0.3333, 0.6667, 0.4227], ["C", 0.3333, 0.1667, 0.4227], ["C", 0.5, 0.5, 0.4227], ["C", 0.6667, 0.8333, 0.4227], ["C", 0.5, 1.0, 0.4227], ["C", 0.6667, 0.3333, 0.4227], ["C", 0.8333, 0.6667, 0.4227], ["C", 0.8333, 0.1667, 0.4227], ["Si", 1.0, 0.5, 0.3811], ["Si", 0.1667, 0.8333, 0.3811], ["Si", 0.0, 0.0, 0.3811], ["Si", 0.1667, 0.3333, 0.3811], ["Si", 0.3333, 0.6667, 0.3811], ["Si", 0.3333, 0.1667, 0.3811], ["Si", 0.5, 0.5, 0.3811], ["Si", 0.6667, 0.8333, 0.3811], ["Si", 0.5, 1.0, 0.3811], ["Si", 0.6667, 0.3333, 0.3811], ["Si", 0.8333, 0.6667, 0.3811], ["Si", 0.8333, 0.1667, 0.3811], ["C", 0.1667, 0.6667, 0.3672], ["C", 0.3333, 0.0, 0.3672], ["C", 0.1667, 0.1667, 0.3672], ["C", 0.3333, 0.5, 0.3672], ["C", 0.5, 0.8333, 0.3672], ["C", 0.5, 0.3333, 0.3672], ["C", 0.6667, 0.6667, 0.3672], ["C", 0.8333, 0.0, 0.3672], ["C", 0.6667, 0.1667, 0.3672], ["C", 0.8333, 0.5, 0.3672], ["C", 0.0, 0.8333, 0.3672], ["C", 0.0, 0.3333, 0.3672], ["H", 0.1667, 0.6667, 0.3437], ["H", 0.3333, 0.0, 0.3437], ["H", 0.1667, 0.1667, 0.3437], ["H", 0.3333, 0.5, 0.3437], ["H", 0.5, 0.8333, 0.3437], ["H", 0.5, 0.3333, 0.3437], ["H", 0.6667, 0.6667, 0.3437], ["H", 0.8333, 0.0, 0.3437], ["H", 0.6667, 0.1667, 0.3437], ["H", 0.8333, 0.5, 0.3437], ["H", 0.0, 0.8333, 0.3437], ["H", 0.0, 0.3333, 0.3437], ["Si", 0.002, 0.503, 0.9981], ["Si", 0.1684, 0.8337, 0.9997], ["Si", 0.0036, 0.0044, 0.0002], ["Si", 0.169, 0.3358, 0.0004], ["Si", 0.3341, 0.6666, 0.9996], ["Si", 0.3329, 0.1645, 0.0001], ["Si", 0.5004, 0.5013, 0.0001], ["Si", 0.6691, 0.832, 0.0008], ["Si", 0.4997, 0.0023, 0.9993], ["Si", 0.6704, 0.3344, 0.0003], ["Si", 0.8344, 0.6671, 0.0003], ["Si", 0.8327, 0.167, 0.0009], ["C", 0.1684, 0.6674, 0.0133], ["C", 0.3343, 0.0002, 0.014], ["C", 0.1692, 0.1686, 0.0142], ["C", 0.3348, 0.5015, 0.014], ["C", 0.5021, 0.8353, 0.0125], ["C", 0.5007, 0.3331, 0.0126], ["C", 0.6675, 0.6664, 0.0143], ["C", 0.8347, 0.0005, 0.0139], ["C", 0.6663, 0.1663, 0.0141], ["C", 0.8353, 0.5016, 0.0137], ["C", 0.0014, 0.8352, 0.0129], ["C", 0.0007, 0.3346, 0.0129], ["Si", 0.1667, 0.6665, 0.0549], ["Si", 0.3336, 1.0, 0.0553], ["Si", 0.1671, 0.1668, 0.0555], ["Si", 0.3334, 0.5002, 0.0553], ["Si", 0.5002, 0.8338, 0.0549], ["Si", 0.5, 0.3332, 0.055], ["Si", 0.6667, 0.6664, 0.0556], ["Si", 0.8336, 0.9999, 0.0555], ["Si", 0.6662, 0.1663, 0.0554], ["Si", 0.8339, 0.5003, 0.0551], ["Si", 0.0002, 0.8336, 0.055], ["Si", 0.0001, 0.3338, 0.0549], ["C", 0.1667, 0.5, 0.0691], ["C", 0.3333, 0.8333, 0.0691], ["C", 0.1667, 1.0, 0.0691], ["C", 0.3333, 0.3333, 0.0691], ["C", 0.5, 0.6667, 0.0691], ["C", 0.5, 0.1667, 0.0691], ["C", 0.6667, 0.5, 0.0691], ["C", 0.8333, 0.8333, 0.0691], ["C", 0.6667, 1.0, 0.0691], ["C", 0.8333, 0.3333, 0.0691], ["C", 0.0, 0.6667, 0.0691], ["C", 0.0, 0.1667, 0.0691], ["Si", 0.1667, 0.5, 0.1107], ["Si", 0.3333, 0.8333, 0.1107], ["Si", 0.1667, 1.0, 0.1107], ["Si", 0.3333, 0.3333, 0.1107], ["Si", 0.5, 0.6667, 0.1107], ["Si", 0.5, 0.1667, 0.1107], ["Si", 0.6667, 0.5, 0.1107], ["Si", 0.8333, 0.8333, 0.1107], ["Si", 0.6667, 1.0, 0.1107], ["Si", 0.8333, 0.3333, 0.1107], ["Si", 0.0, 0.6667, 0.1107], ["Si", 0.0, 0.1667, 0.1107], ["C", 0.1667, 0.6667, 0.1246], ["C", 0.3333, 0.0, 0.1246], ["C", 0.1667, 0.1667, 0.1246], ["C", 0.3333, 0.5, 0.1246], ["C", 0.5, 0.8333, 0.1246], ["C", 0.5, 0.3333, 0.1246], ["C", 0.6667, 0.6667, 0.1246], ["C", 0.8333, 0.0, 0.1246], ["C", 0.6667, 0.1667, 0.1246], ["C", 0.8333, 0.5, 0.1246], ["C", 0.0, 0.8333, 0.1246], ["C", 0.0, 0.3333, 0.1246], ["Si", 0.1667, 0.6667, 0.1661], ["Si", 0.3333, 0.0, 0.1661], ["Si", 0.1667, 0.1667, 0.1661], ["Si", 0.3333, 0.5, 0.1661], ["Si", 0.5, 0.8333, 0.1661], ["Si", 0.5, 0.3333, 0.1661], ["Si", 0.6667, 0.6667, 0.1661], ["Si", 0.8333, 0.0, 0.1661], ["Si", 0.6667, 0.1667, 0.1661], ["Si", 0.8333, 0.5, 0.1661], ["Si", 0.0, 0.8333, 0.1661], ["Si", 0.0, 0.3333, 0.1661], ["C", 1.0, 0.5, 0.1798], ["C", 0.1667, 0.8333, 0.1798], ["C", 0.0, 0.0, 0.1798], ["C", 0.1667, 0.3333, 0.1798], ["C", 0.3333, 0.6667, 0.1798], ["C", 0.3333, 0.1667, 0.1798], ["C", 0.5, 0.5, 0.1798], ["C", 0.6667, 0.8333, 0.1798], ["C", 0.5, 1.0, 0.1798], ["C", 0.6667, 0.3333, 0.1798], ["C", 0.8333, 0.6667, 0.1798], ["C", 0.8333, 0.1667, 0.1798], ["Si", 1.0, 0.5, 0.2214], ["Si", 0.1667, 0.8333, 0.2214], ["Si", 0.0, 0.0, 0.2214], ["Si", 0.1667, 0.3333, 0.2214], ["Si", 0.3333, 0.6667, 0.2214], ["Si", 0.3333, 0.1667, 0.2214], ["Si", 0.5, 0.5, 0.2214], ["Si", 0.6667, 0.8333, 0.2214], ["Si", 0.5, 1.0, 0.2214], ["Si", 0.6667, 0.3333, 0.2214], ["Si", 0.8333, 0.6667, 0.2214], ["Si", 0.8333, 0.1667, 0.2214], ["C", 0.1667, 0.6667, 0.2353], ["C", 0.3333, 0.0, 0.2353], ["C", 0.1667, 0.1667, 0.2353], ["C", 0.3333, 0.5, 0.2353], ["C", 0.5, 0.8333, 0.2353], ["C", 0.5, 0.3333, 0.2353], ["C", 0.6667, 0.6667, 0.2353], ["C", 0.8333, 0.0, 0.2353], ["C", 0.6667, 0.1667, 0.2353], ["C", 0.8333, 0.5, 0.2353], ["C", 0.0, 0.8333, 0.2353], ["C", 0.0, 0.3333, 0.2353], ["H", 0.1667, 0.6667, 0.2588], ["H", 0.3333, 0.0, 0.2588], ["H", 0.1667, 0.1667, 0.2588], ["H", 0.3333, 0.5, 0.2588], ["H", 0.5, 0.8333, 0.2588], ["H", 0.5, 0.3333, 0.2588], ["H", 0.6667, 0.6667, 0.2588], ["H", 0.8333, 0.0, 0.2588], ["H", 0.6667, 0.1667, 0.2588], ["H", 0.8333, 0.5, 0.2588], ["H", 0.0, 0.8333, 0.2588], ["H", 0.0, 0.3333, 0.2588], ["Zn", 0.7369, 0.493, 0.7439], ["O", 0.8523, 0.8969, 0.8028], ["O", 0.3189, 0.1501, 0.9634], ["O", 0.4972, 0.502, 0.6395], ["Hf", 0.4088, 0.3316, 0.7738], ["Zn", 0.2064, 0.7388, 0.8026], ["O", 0.7549, 0.242, 0.8176], ["O", 0.4955, 0.0157, 0.9626], ["Zn", 0.712, 0.9577, 0.7282], ["O", 0.3116, 0.1345, 0.6391], ["O", 0.0271, 0.3946, 0.8465], ["O", 0.9889, 0.662, 0.7025], ["O", 0.0005, 0.1638, 0.684], ["O", 0.1414, 0.966, 0.7005], ["Hf", 0.0125, 0.981, 0.8802], ["O", 0.9864, 0.1346, 0.8574], ["O", 0.1629, 0.3385, 0.6375], ["O", 0.8335, 0.3171, 0.6912], ["O", 0.997, 0.0022, 0.6381], ["Hf", 0.67, 0.1762, 0.9341], ["O", 0.8378, 0.3283, 0.9084], ["O", 0.526, 0.6808, 0.9072], ["O", 0.3067, 0.3332, 0.812], ["O", 0.1186, 0.8466, 0.7845], ["O", 0.8185, 0.8414, 0.9087], ["O", 0.4797, 0.1403, 0.6887], ["O", 0.6645, 0.99, 0.6865], ["Hf", 0.6584, 0.1734, 0.6679], ["O", 0.639, 0.5116, 0.7066], ["Hf", 0.6575, 0.7439, 0.8679], ["Zn", 0.4994, 0.8467, 0.8267], ["O", 0.9532, 0.6172, 0.821], ["O", 0.4888, 0.6543, 0.6875], ["O", 0.5091, 0.5141, 0.964], ["Zn", 0.1461, 0.219, 0.7165], ["O", 0.1321, 0.9716, 0.8449], ["O", 0.8288, 0.175, 0.6389], ["Hf", 0.3126, 0.9682, 0.9333], ["O", 0.1423, 0.5515, 0.7877], ["O", 0.4945, 0.1572, 0.9131], ["O", 0.5666, 0.7062, 0.8245], ["O", 0.8251, 0.6626, 0.9639], ["O", 0.9096, 0.9803, 0.7377], ["Zn", 0.8731, 0.298, 0.7325], ["Hf", 0.9457, 0.4355, 0.8083], ["Hf", 0.2854, 0.9801, 0.6715], ["O", 0.691, 0.4956, 0.9159], ["O", 0.1698, 0.4903, 0.6904], ["Hf", 0.4912, 0.8136, 0.6661], ["O", 0.3805, 0.4735, 0.7508], ["O", 0.2133, 0.1693, 0.7557], ["O", 0.18, 0.3355, 0.9645], ["O", 0.6854, 0.8268, 0.964], ["O", 0.6807, 0.9403, 0.8554], ["O", 0.3156, 0.8118, 0.9108], ["Hf", 0.6741, 0.7204, 0.7836], ["O", 0.3368, 0.8658, 0.8302], ["Zn", 0.8486, 0.497, 0.9408], ["Zn", 0.4862, 0.3127, 0.7035], ["Zn", 0.3381, 0.4761, 0.6672], ["O", 0.6609, 0.8381, 0.6381], ["Zn", 0.3545, 0.0562, 0.8349], ["O", 0.8073, 0.804, 0.6889], ["O", 0.8191, 0.6544, 0.6384], ["Zn", 0.6622, 0.6225, 0.667], ["O", 0.9781, 0.219, 0.7991], ["O", 0.552, 0.2992, 0.7488], ["O", 0.3071, 0.2995, 0.6897], ["O", 0.0525, 0.3059, 0.7407], ["O", 0.1595, 0.8268, 0.6401], ["Zn", 0.9537, 0.6309, 0.6609], ["Hf", 0.9397, 0.824, 0.719], ["O", 0.4972, 0.9956, 0.6395], ["Zn", 0.1312, 0.2879, 0.8291], ["Hf", 0.7978, 0.0688, 0.8219], ["Hf", 0.6334, 0.1838, 0.778], ["O", 0.8152, 0.1503, 0.9645], ["O", 0.8201, 0.6948, 0.7563], ["Hf", 0.8289, 0.9962, 0.938], ["O", 0.5947, 0.5043, 0.7927], ["O", 0.4237, 0.1312, 0.792], ["Hf", 0.6629, 0.6436, 0.9372], ["O", 0.3353, 0.8346, 0.6892], ["O", 0.0089, 0.1462, 0.912], ["Zn", 0.84, 0.9755, 0.6651], ["O", 0.1797, 0.8449, 0.964], ["O", 0.996, 0.4936, 0.6388], ["O", 0.4646, 0.2413, 0.8529], ["O", 0.6939, 0.0256, 0.9147], ["Zn", 0.2471, 0.0222, 0.7689], ["O", 0.6644, 0.3168, 0.639], ["O", 0.5803, 0.5285, 0.8661], ["Zn", 0.0041, 0.1289, 0.7655], ["Hf", 0.1961, 0.2028, 0.9374], ["Zn", 0.1615, 0.1659, 0.6584], ["Hf", 0.0071, 0.3416, 0.6672], ["Zn", 0.5351, 0.6049, 0.7242], ["O", 0.6829, 0.3285, 0.9644], ["Hf", 0.5154, 0.3395, 0.8914], ["O", 0.6974, 0.119, 0.744], ["O", 0.3437, 0.3272, 0.9084], ["O", 0.008, 0.0257, 0.9639], ["Zn", 0.4949, 0.4283, 0.8314], ["Zn", 0.1652, 0.6589, 0.6983], ["O", 0.597, 0.7727, 0.7501], ["Hf", 0.993, 0.313, 0.8877], ["O", 0.1676, 0.4696, 0.9037], ["O", 0.864, 0.7995, 0.857], ["O", 0.34, 0.6649, 0.9639], ["O", 0.627, 0.99, 0.7958], ["Hf", 0.3296, 0.6444, 0.9218], ["O", 0.8257, 0.391, 0.7684], ["O", 0.3413, 0.6708, 0.6377], ["Hf", 0.9827, 0.8182, 0.8187], ["O", 0.1675, 0.0124, 0.9107], ["O", 0.0025, 0.5098, 0.9628], ["Zn", 0.2057, 0.4693, 0.7591]]}, "definitions": "The barrier for holes is the channel's valence edge less the insulator's, and that for electrons is the insulator's conduction edge less the channel's. By our own rule, the glass's valence edge passes over one filled level for every 20 anions, which in oxides usually puts it 0.2 to 0.7 eV under the highest, and with nitrogen can put it further. Its conduction edge passes over up to as many empty levels that are spread over fewer than ten atoms.", "run_times": ["r²SCAN and HSE06 on the channel's crystal (8 atoms): 8 s on 16 vCPUs (Intel Xeon).", "melt, quench and vibrations of the glass with PET-MAD, 6 runs (115 atoms): 2,592 to 3,859 s each on 4 vCPUs (AMD EPYC).", "r²SCAN relaxation of the glass in the DFT code, 6 runs (115 atoms): 152 to 586 s each on 16 vCPUs (AMD EPYC, Intel Xeon).", "levels of the glass in the DFT code, once with HSE06 and twice with dielectric-dependent PBE0, 6 runs (115 atoms): 566 to 1,072 s each on 16 vCPUs (AMD EPYC, Intel Xeon).", "melt and quench of the insulator on the channel with PET-MAD, 10 runs (285 atoms): 854 to 1,776 s each on 16 vCPUs (AMD EPYC, Intel Xeon).", "r²SCAN relaxation of the stack in the DFT code, 10 runs (381 atoms): 291 to 664 s each on 16 vCPUs (Intel Xeon)."]}